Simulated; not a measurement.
{"material": "amorphous Si₆₁La₃₀B₉ oxide", "family": "silicate glasses and oxynitrides", "design": {"base": "Si", "second": "La", "second_percent": 30, "third": "B", "third_percent": 9, "fourth": null, "fourth_percent": 0, "nitrogen": 0}, "nominal_atomic_percent": {"B": 3.21, "La": 10.7, "O": 64.35, "Si": 21.75}, "method": "One cell of this glass, which learned potentials quenched from the melt and DFT then relaxed. One cell's values scatter about the glass's. Springs kept the hot anions from pairing. So fast a quench leaves more disorder than a real glass has, and the composition may really crystallise or unmix. VASP then calculated the cells in r²SCAN+rVV10 at one k-point, without spin. A cell counts as relaxed if no force is over 0.15 eV/Å. A learned potential proposes how the ions follow a strain or a field, and directions in which it slides are pinned. That can leave one cell's modulus a fifth too high. The moduli are Voigt's averages, an upper bound. Neighbours are counted within 1.32 times the cation's usual distance to its three nearest anions, and their means are over the cations. The mean bond length averages each kind of bond's median. The formation energy is from the elements' crystals and molecules, whose runs had their own cutoff and k-meshes, with no correction. The electrons' responses are plain r²SCAN's. The spectrum is of independent electrons on a finer mesh, with the empty bands raised by HSE06's shift. Tauc's line is fitted where α is 30,000 to 200,000 per cm, and no gap is given where it ends well below the cells' lowest transitions. The index is at 633 nm, from ε∞ in a finite field, with that spectrum's dispersion.", "check_against_measurements": {"summary": "Against measurements on dense films and bulk glasses of oxides and oxynitrides, this method's mean error, and its root-mean-square error in a change, were: density 1% low and 5% (45 cases); Young's modulus 18% low and 21% (29 cases); index 1% high and 3% (34 cases); dielectric constant κ 3% low and 37% (76 cases); Tauc gap 13% low and 23% (31 cases, and 1 with no value). Over amorphous materials of all sorts, they were 1% high and 2% for 50 bond lengths, and 1% high and 13% for 53 coordination numbers. No formation energy or thermal conductivity was compared.", "properties": {"density": {"bar": "met", "least_change_taken_as_resolved": "12%"}, "Young's modulus": {"bar": "missed, with an error in a change of 21% (23% among films), against a bar of 11% and 64% for predicting no change", "least_change_taken_as_resolved": "26%"}, "refractive index": {"bar": "missed, with an error in a change of 4.1% among films, against a bar of 3.5% and 19% for predicting no change", "least_change_taken_as_resolved": "7%"}, "dielectric constant κ": {"bar": "missed, with an error in a change of 37% (45% among films), against a bar of 15% and 90% for predicting no change", "least_change_taken_as_resolved": "57%"}, "Tauc gap": {"bar": "missed, with an error in a change of 23%, against a bar of 9% and 39% for predicting no change", "least_change_taken_as_resolved": "26%"}, "mean bond length": {"bar": "missed, with an error in a change of 2.7% among films, against a bar of 2% and 22% for predicting no change", "least_change_taken_as_resolved": "4%"}, "mean coordination number": {"bar": "missed, with an error in a change of 13% (15% among films), against a bar of 10% and 69% for predicting no change", "least_change_taken_as_resolved": "17%"}}}, "known_limit": "In the comparison with measurements, five of nine films with much La or Zr had a calculated κ of 1.6 to 1.8 times the measured one, though two of LaLuO₃ had a third too little. So a rise in κ that comes from adding either may not be real.", "atoms_in_the_cell": {"B": 3, "La": 11, "O": 65, "Si": 22}, "density_g_per_cm3": 3.645, "youngs_modulus_gpa": 53.796, "mean_coordination": 4.75, "mean_bond_length_angstrom": 1.99, "formation_energy_ev_per_atom": -3.216, "static_dielectric_constant": 9.546, "refractive_index": 1.669, "tauc_gap_ev": 6.661, "bulk_modulus_gpa": 43.797, "shear_modulus_gpa": 20.766, "electronic_dielectric_constant": 2.743, "hse06_gap_between_levels_at_gamma_ev": 6.048, "failures": [], "structure_from_the_learned_potential": {"cubic_cell_side_angstrom": 11.408, "positions_angstrom": {"B": [[5.114, 6.684, 4.778], [5.414, 0.022, 3.332], [3.189, 2.938, 5.15]], "La": [[1.868, 10.855, 9.478], [7.334, 5.39, 3.102], [10.209, 1.62, 3.106], [2.82, 5.155, 10.64], [6.281, 3.935, 11.02], [9.819, 5.612, 9.391], [4.46, 8.788, 11.339], [8.367, 9.517, 9.968], [8.277, 7.234, 6.367], [3.18, 2.785, 2.023], [10.222, 9.291, 3.247]], "O": [[8.26, 1.47, 8.046], [2.206, 6.688, 3.305], [5.818, 1.248, 2.923], [1.423, 1.308, 2.202], [2.894, 6.78, 7.895], [4.144, 11.099, 2.864], [0.955, 8.567, 8.075], [0.836, 6.218, 9.436], [1.663, 10.064, 2.647], [6.153, 10.599, 4.101], [9.716, 5.213, 7.131], [8.994, 7.324, 2.262], [4.267, 10.743, 10.198], [3.766, 6.493, 1.017], [0.015, 5.378, 3.049], [11.286, 11.39, 4.556], [1.828, 10.925, 0.244], [7.292, 10.592, 0.36], [3.837, 8.582, 2.424], [1.093, 5.507, 5.439], [8.833, 5.449, 4.817], [3.63, 9.213, 7.226], [7.859, 5.524, 0.745], [4.026, 3.131, 4.149], [10.701, 3.551, 5.202], [4.267, 0.121, 6.071], [9.189, 7.503, 10.919], [4.593, 1.163, 8.456], [1.805, 3.027, 4.912], [3.546, 2.603, 6.456], [6.388, 6.526, 5.123], [6.107, 1.984, 6.5], [8.641, 11.136, 3.264], [6.603, 10.678, 8.889], [10.736, 9.994, 6.642], [7.656, 1.824, 1.162], [3.097, 9.569, 4.753], [11.246, 1.198, 6.954], [10.883, 11.028, 1.695], [9.684, 8.09, 8.126], [1.497, 4.433, 1.055], [1.754, 10.956, 6.576], [2.617, 8.133, 10.079], [3.984, 3.452, 11.371], [10.563, 3.29, 1.694], [5.949, 3.646, 1.976], [8.276, 3.524, 9.81], [11.393, 7.697, 4.402], [6.143, 1.274, 10.562], [1.518, 1.623, 9.018], [6.3, 8.045, 10.241], [8.338, 3.145, 6.116], [4.103, 7.117, 5.586], [10.484, 2.618, 9.022], [5.483, 7.452, 7.802], [8.017, 0.459, 5.654], [7.597, 6.327, 8.639], [5.191, 5.694, 9.827], [10.518, 5.685, 0.615], [10.781, 10.199, 9.301], [0.835, 3.616, 7.35], [8.266, 9.235, 4.997], [4.828, 6.375, 3.435], [7.986, 2.976, 3.441], [8.792, 0.931, 10.448]], "Si": [[9.386, 4.323, 5.828], [0.784, 6.37, 4.07], [7.696, 1.746, 6.565], [3.147, 9.851, 3.19], [9.113, 6.591, 0.837], [5.448, 0.188, 9.472], [0.381, 2.228, 8.104], [3.187, 10.34, 6.145], [4.038, 7.625, 7.123], [11.376, 4.645, 1.591], [3.572, 6.935, 2.536], [6.864, 2.401, 2.481], [7.465, 0.717, 11.406], [1.069, 11.256, 1.617], [0.18, 11.27, 6.098], [8.952, 2.15, 9.339], [6.164, 6.818, 9.176], [0.782, 3.953, 5.761], [1.745, 7.418, 8.896], [10.848, 9.197, 8.051], [7.759, 10.701, 4.534], [4.636, 1.495, 6.878]]}}, "structure_relaxed_by_dft": {"cubic_cell_side_angstrom": 11.361, "positions_angstrom": {"B": [[5.102, 6.655, 4.728], [5.34, 11.359, 3.3], [3.226, 2.978, 5.138]], "La": [[1.925, 10.828, 9.41], [7.316, 5.366, 3.079], [10.138, 1.645, 3.078], [2.803, 5.092, 10.555], [6.271, 3.92, 10.982], [9.8, 5.564, 9.358], [4.496, 8.721, 11.311], [8.368, 9.517, 9.887], [8.226, 7.14, 6.349], [3.167, 2.743, 2.016], [10.173, 9.284, 3.298]], "O": [[8.346, 1.402, 8.053], [2.197, 6.613, 3.284], [5.756, 1.249, 2.989], [1.372, 1.308, 2.166], [2.903, 6.777, 7.813], [4.069, 11.073, 2.789], [0.973, 8.557, 8.019], [0.849, 6.193, 9.363], [1.584, 10.009, 2.611], [6.061, 10.463, 4.016], [9.669, 5.09, 7.121], [8.968, 7.33, 2.26], [4.268, 10.705, 10.264], [3.736, 6.454, 0.98], [0.008, 5.308, 3.041], [11.297, 0.09, 4.535], [1.728, 10.859, 0.207], [7.211, 10.527, 0.341], [3.777, 8.541, 2.41], [1.078, 5.491, 5.434], [8.799, 5.362, 4.806], [3.681, 9.236, 7.177], [7.832, 5.545, 0.717], [4.062, 3.181, 4.137], [10.691, 3.49, 5.167], [4.293, 0.194, 5.971], [9.172, 7.526, 10.857], [4.436, 1.047, 8.43], [1.841, 3.032, 4.885], [3.562, 2.661, 6.459], [6.359, 6.424, 5.101], [6.097, 2.069, 6.725], [8.567, 11.134, 3.354], [6.549, 10.629, 8.805], [10.733, 9.966, 6.538], [7.565, 1.794, 1.188], [3.042, 9.585, 4.716], [11.204, 1.207, 6.99], [10.757, 10.991, 1.69], [9.652, 8.066, 8.043], [1.485, 4.39, 1.026], [1.795, 10.987, 6.575], [2.642, 8.11, 10.012], [3.977, 3.407, 11.32], [10.453, 3.291, 1.61], [5.908, 3.643, 1.981], [8.252, 3.497, 9.785], [11.345, 7.659, 4.371], [6.135, 1.286, 10.471], [1.569, 1.657, 9.025], [6.307, 7.994, 10.176], [8.364, 2.987, 6.051], [4.106, 7.164, 5.511], [10.496, 2.64, 9.068], [5.5, 7.415, 7.73], [7.749, 0.329, 5.756], [7.584, 6.253, 8.601], [5.162, 5.648, 9.756], [10.496, 5.71, 0.602], [10.721, 10.201, 9.197], [0.863, 3.616, 7.336], [8.176, 9.134, 4.986], [4.826, 6.355, 3.38], [7.936, 2.966, 3.448], [8.789, 0.923, 10.474]], "Si": [[9.354, 4.221, 5.8], [0.772, 6.323, 4.049], [7.657, 1.672, 6.627], [3.076, 9.822, 3.144], [9.088, 6.614, 0.824], [5.404, 0.166, 9.441], [0.416, 2.243, 8.118], [3.213, 10.36, 6.098], [4.052, 7.635, 7.06], [11.317, 4.622, 1.559], [3.546, 6.89, 2.503], [6.795, 2.388, 2.51], [7.418, 0.704, 0.008], [0.994, 11.21, 1.581], [0.221, 11.282, 6.077], [8.97, 2.128, 9.353], [6.151, 6.77, 9.116], [0.802, 3.93, 5.742], [1.765, 7.402, 8.833], [10.816, 9.181, 7.96], [7.637, 10.601, 4.551], [4.607, 1.518, 6.891]]}}, "run_times": ["melt and quench on the learned potential PET-MAD-S 1.6 (with VASP's single points, to correct its pressure), 6 runs (101 atoms): 3,577 to 8,761 s each on 4 vCPUs (AMD EPYC, Intel Xeon).", "r²SCAN+rVV10 relaxation in VASP, 6 runs (101 atoms): 383 to 1,418 s each on 16 vCPUs (AMD EPYC, Intel Xeon).", "r²SCAN response to a field in VASP, 4 runs (101 atoms): 1,024 to 3,179 s each on 16 vCPUs (AMD EPYC, Intel Xeon).", "r²SCAN+rVV10 force constants in VASP, 4 runs (101 atoms): 665 to 795 s each on 16 vCPUs (AMD EPYC, Intel Xeon).", "r²SCAN+rVV10 elastic constants in VASP, 6 runs (101 atoms): 1,046 to 1,661 s each on 16 vCPUs (AMD EPYC).", "HSE06 levels in VASP, 4 runs (101 atoms): 204 to 375 s each on 16 vCPUs (AMD EPYC, Intel Xeon).", "r²SCAN optical spectrum in VASP, 4 runs (101 atoms): 511 to 825 s each on 16 vCPUs (Intel Xeon).", "r²SCAN response to a field in VASP (again, by damped steps, as the Born charges had missed their sum rule) (101 atoms): 3,005 s on 16 vCPUs (AMD EPYC)."]}